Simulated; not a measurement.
{"formula": "TeSe5", "space_group": "C2", "property": "infrared spectrum", "method": {"name": "r²SCAN+rVV10, from the harmonic vibrations at Γ and the Born charges, with the response to a field in r²SCAN", "program": "dft", "known_error": "In our tests of r²SCAN on 200 measured infrared and Raman lines of 41 crystals, half of the frequencies were within 1.6% and nine in ten within 7%, soft ones worst, but no intensity was compared with a measurement."}, "notes": ["By symmetry, the optical modes are 7A + 8B, seen in both Raman and infrared spectra.", "The lines are at their harmonic, transverse frequencies. Stability away from Γ wasn't calculated. Only some are described one by one, mostly the strongest. Intensities are areas, averaged over directions and for a mole of the formula as it's written. A relative one has the largest as 100. Brackets give the direction of the field that is absorbed. Only the main shares of the kinetic energy are given. A line with no motion named may still stretch bonds.", "The values leave out spin–orbit coupling.", "The remaining notes are on the crystal's structure and ground state.", "Without spin–orbit coupling, a narrow gap in r²SCAN+rVV10 of a compound of Sb, Te, Hg or Tl can be too wide as well as too narrow."], "structure": {"cell": {"a": 7.541, "b": 4.278, "c": 10.382, "beta": 90.66}, "sites": [["Te", "2a", 0, 0, 0], ["Se", "2b", 0, 0.9516, 0.5], ["Se", "4c", 0.1146, 0.6126, 0.3391], ["Se", "4c", 0.1149, 0.6164, 0.824]], "relaxed_in": "r²SCAN+rVV10", "starting_structure": "a calculated one, made by putting other elements into a structure from the Materials Project or the Crystallography Open Database and relaxing it with the learned potential PET-OMat"}, "values": {"infrared_active_lines": 15, "strongest_line_cm-1": 131, "its_intensity_km_per_mol": 104, "total_intensity_km_per_mol": 325, "highest_polar_longitudinal_frequency_cm-1": 231, "lines": [{"frequency_cm-1": 54, "symmetry": "A (∥ b)", "relative_intensity": 8, "raman_active": true, "kinetic_energy": "Se 63%, Te 37%"}, {"frequency_cm-1": 108, "symmetry": "B (⊥ b)", "relative_intensity": 76, "raman_active": true, "kinetic_energy": "Se 89%"}, {"frequency_cm-1": 117, "symmetry": "B (⊥ b)", "relative_intensity": 7, "raman_active": true, "kinetic_energy": "Se 57%, Te 43%"}, {"frequency_cm-1": 123, "symmetry": "A (∥ b)", "relative_intensity": 32, "raman_active": true, "kinetic_energy": "Se 93%"}, {"frequency_cm-1": 131, "symmetry": "A (∥ b)", "relative_intensity": 100, "raman_active": true, "kinetic_energy": "Se 88%"}, {"frequency_cm-1": 138, "symmetry": "B (⊥ b)", "relative_intensity": 61, "raman_active": true, "kinetic_energy": "Se 97%"}, {"frequency_cm-1": 183, "symmetry": "B (⊥ b)", "relative_intensity": 9, "raman_active": true, "kinetic_energy": "Se 67%, Te 33%"}, {"frequency_cm-1": 185, "symmetry": "A (∥ b)", "relative_intensity": 3, "raman_active": true, "kinetic_energy": "Se 82%, Te 18%"}, {"frequency_cm-1": 207, "symmetry": "B (⊥ b)", "relative_intensity": 11, "raman_active": true, "kinetic_energy": "Se 93%", "motion": "stretches Se–Se"}, {"frequency_cm-1": 231, "symmetry": "A (∥ b)", "relative_intensity": 0, "raman_active": true, "kinetic_energy": "Se 100%", "motion": "stretches Se–Se"}], "all_absorbing_lines_cm-1": [54, 64, 64, 90, 108, 117, 123, 131, 138, 183, 185, 207, 210, 226, 231], "their_relative_intensities": [8, 0, 0, 3, 76, 7, 32, 100, 61, 9, 3, 11, 0, 3, 0]}, "ground_state": {"method": "r²SCAN+rVV10", "program": "dft", "energy_above_hull_meV_per_atom": 1, "magnetic_order": "none"}, "notes_on_the_results": {"notes": ["The Born charges, as means over directions and each element's atoms, are 0.98 for Te and −0.20 for Se.", "The remaining notes are on the crystal's structure and ground state.", "The crystal's relaxation began in space group P1 with 6 atoms in the primitive cell, and ended within 0.03 Å of the higher symmetry of space group C2."]}, "run_times": {"this_property": ["r²SCAN+rVV10 finite-difference Γ-point phonons with their ground state (6 atoms, 168 k-points): 11 min on 16 vCPUs (Intel Xeon).", "r²SCAN DFPT permittivity and Born charges with their ground state (6 atoms, 168 k-points, 256-point k-mesh for the field's response in a reduced basis): 1.9 min on 16 vCPUs (AMD EPYC).", "Together these used 3.4 vCPU-hours."]}}